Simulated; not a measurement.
{"formula": "OsAs2", "space_group": "Pnnm", "property": "relaxed structure and ground state", "method": {"name": "RPBE", "program": "dft", "in_general": "The crystal is relaxed with density functional theory in a plane-wave PAW code, using RPBE, a GGA functional, with spin. DFT starts from a learned potential's guess (PET-MAD or PET-OMat) where that lies near the starting structure, and from the starting structure too where the guess goes far. A few collinear magnetic orders are tried wherever a moment survives, and the relaxation keeps the starting symmetry unless such an order lowers it. All this is at 0 K, for perfectly ordered crystals, without zero-point energy, spin–orbit coupling, a Hubbard U or long-range dispersion forces."}, "structure": {"cell": {"a": 5.497, "b": 6.281, "c": 3.069}, "sites": [["Os", "2a", 0, 0, 0], ["As", "4g", 0.1713, 0.3653, 0]], "relaxed_in": "RPBE", "starting_structure": "a measured one from the Crystallography Open Database", "before_relaxation": {"space_group": "Pnnm", "cell": {"a": 5.412, "b": 6.19, "c": 3.013}, "sites": [["Os", "2a", 0, 0, 0], ["As", "4g", 0.1701, 0.3671, 0]]}}, "values": {"volume_Å3_per_atom": 17.66, "density_g_per_cm3": 10.66, "formation_energy_eV_per_atom": -0.131, "band_gap_eV": 0.56, "least_direct_gap_eV": 0.89, "magnetic_order": "none"}, "measured": ["Measured at an unlisted temperature: a = 5.412 Å, b = 6.190 Å and c = 3.013 Å (Acta Chemica Scandinavica A 31, 253, 1977; COD 9009917). The relaxed volume is 5.0% larger. In the measured cell, the relaxed fractional coordinates put every atom within 0.02 Å of its measured place."], "notes_on_the_results": {"notes": ["Relaxed OsAs₂: space group Pnnm, 6 atoms in the primitive cell, 17.66 Å³ per atom, 10.66 g/cm³", "Neighbours: Os has 6 As (2 at 2.48 and 4 at 2.52 Å) and 2 Os at 3.07 Å [OsAs₆ octahedron, angles 75 to 105°]. As has 3 Os (1 at 2.48 and 2 at 2.52 Å) and 1 As at 2.53 Å.", "Formation energy: −0.131 eV per atom, from hcp Os (space group P6_3/mmc) and grey As (space group R-3m).", "Magnetism: no moments survive from a start with parallel spins.", "Band gap (RPBE): 0.56 eV, indirect, from a point near k = (0, 0.37, 0.19) to a point near k = (0.5, 0.5, 0.28). The least direct gap is 0.89 eV, at a point near k = (0.01, 0.26, 0.23). Here k is in the reciprocal axes of the conventional cell."]}, "run_times": {"this_calculation": ["The learned potential PET-MAD, first guess at the structure, which DFT may not use (6 atoms): 12 s on 4 vCPUs (AMD EPYC).", "RPBE single point, 3 runs (6 atoms): from 5 s (90 k-points, spin-polarised) to 6 s (360 k-points) on 4 vCPUs (AMD EPYC), summing to 17 s.", "RPBE relaxation (6 atoms, 168 k-points, 8 steps): 8 s on 4 vCPUs (AMD EPYC).", "RPBE single point with band energies, 5 runs (6 atoms, 216 k-points): from 3 s (bands at 30 k-points) to 8 s (bands at 206 k-points) on 4 vCPUs (AMD EPYC), summing to 26 s.", "Together these used 4.2 vCPU-minutes."]}}